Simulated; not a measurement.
{"formula": "LaAgZn2", "space_group": "F-43m", "property": "optical response and colour of a metal", "method": {"name": "r²SCAN", "program": "dft", "known_error": "In our tests on 21 metals, its reflectance near 633 nm missed the measured one by 4 percentage points in the median, but by 19 to 28 in copper, TiN and AuAl₂, and in an earlier test by 38 in VN."}, "notes": ["The spectrum is that of independent particles, without local fields or spin–orbit coupling. The free electrons' damping isn't calculated, but taken as 0.1 eV. The transitions between bands are smeared by 0.1 eV, and their lifetimes, which would smooth peaks and dips, are left out.", "A reflectance is a flat surface's at normal incidence, and the colour is that of its mirror reflection in daylight. They and ε are means over polarisations. The film is free-standing and has that mean ε, and the sunlight is AM1.5G. The sphere is far smaller than the wavelength, and a value for a range is a mean over photon energy. The dip is the lowest clear local minimum from 390 to 750 nm, and its place is only rough.", "r²SCAN puts the filled d bands of Ag too high, so any transitions from them begin too low, in a true metal by some tenths of an eV. r²SCAN misplaces the f levels of La, so the transitions from or to them are unreliable.", "The lowest plasmon is taken as the first energy at which ε₁ rises through zero with an ε₂ under 2, or under 5 if that zero is sharp. The strongest peak of energy loss can lie far higher. Over 8 eV ε₁ often grazes zero, so the plasmon can be many eV wide, and another zero could have counted. Its energy hasn't been tested against measurement."], "caution": "The crystal's structure or ground state is in some doubt; see the notes after the results.", "structure": {"cell": {"a": 6.959}, "sites": [["La", "4a", 0, 0, 0], ["Ag", "4c", 0.25, 0.25, 0.25], ["Zn", "4b", 0.5, 0.5, 0.5], ["Zn", "4d", 0.75, 0.75, 0.75]], "relaxed_in": "r²SCAN", "starting_structure": "a guess, made by putting other elements into a known structure and scaling its cell"}, "values": {"unscreened_plasma_energy_of_free_electrons_eV": 3.86, "lowest_plasmon_eV": 12.24, "interband_onset_eV": null, "reflectance_percent": {"450 nm": 45, "550 nm": 62, "633 nm": 69, "650 nm": 72}, "permittivity_at_633_nm": {"ε1": -13, "ε2": 15}, "dip_in_reflectance": {"wavelength_nm": 410, "reflectance_percent": 42}, "interband_ε2": {"0.5 eV": 48, "0.75 eV": 34, "1 eV": 29, "1.25 eV": 49, "1.5 eV": 38, "2 eV": 14, "3 eV": 9.6, "5 eV": 7.1}, "plasmonic_quality_−ε1/ε2_at_633_nm": 0.86, "colour_CIELAB": {"L*": 83, "a*": 0, "b*": 15, "C*": 15}, "sunlight_absorbed_by_an_opaque_piece_percent": 37, "daylight_through_a_10_nm_film_percent": 32, "absorption_of_a_small_sphere_in_water_um2_per_um3": {"400 to 700 nm": 23, "700 to 1350 nm": 3.5}, "mean_interband_ε2_from_800_to_2500_nm": 39}, "ground_state": {"method": "r²SCAN", "program": "dft", "energy_above_hull_meV_per_atom": 124, "magnetic_order": "none"}, "notes_on_the_results": {"notes": ["The mean ε₁ first rises through zero at 0.85 eV, but with an ε₂ of 33 that is too damped to count as a plasmon. The lowest zero that is sharp, or has little loss, is the plasmon at 12.24 eV.", "Up to 8 eV, the mean ε₂ of the transitions between bands has local peaks of 49 at 1.3 eV and 12 at 3.4 eV. It is already over 1 at 0.3 eV, the lowest energy that is looked at, so no onset is given. A clear window, in which it stays under 1 just above the plasmon, is looked for only where the plasmon lies under 5 eV.", "Between 0.5 and 5 eV, a small sphere of it in water absorbs with its most prominent peak at 3.80 eV, where its cross-section for each volume is 61 μm² per μm³ and ε is −2.1 + 6.4i. The sphere's plasmon needs ε₁ near −3.5 and a small ε₂.", "The remaining notes are on the crystal's structure and ground state.", "Another structure of this formula, one built by analogy with a form of PrAgZn₂, in space group Pnma, lies 113 meV per atom below the crystal."]}, "run_times": {"this_property": ["r²SCAN single point with independent-particle optics (4 atoms, 9×9×9 k-mesh, 65 bands, k·p interpolation between the k-points): 35 s on 4 vCPUs (Intel Xeon)."]}}